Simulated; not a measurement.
{"molecule": "CrCl2", "what": "The cross section and rate for the ionisation of chromium dichloride by electrons, with its polarisability, in the gas", "formula": "Cl2Cr", "about": "Each species is calculated as one molecule in vacuum, in its lowest form found. Molecules are chosen to fill series, and some have never been made.", "series": ["The ions of MCl2, in the gas", "The ions of CrX2, in the gas", "The ions of CrOₙCl2, in the gas", "The ions of CrClₙ, in the gas"], "method": {"structure": "The lowest form found of the neutral, a quintet, from starts that the learned potential OrbMol-v2 proposed. It was relaxed in ωB97X-D3(BJ), in PySCF.", "cross_section": "The binary-encounter-Bethe (BEB) model of Kim and Rudd (Phys. Rev. A 50, 3954), a formula with no fitted constant, on the binding and kinetic energies of Hartree–Fock orbitals from PySCF 2.15.1. Those are in def2-TZVP. The level with the largest share (36%) of the orbital that ωB97X-D3(BJ)'s ion lacks is moved to ωB97M-V's vertical ionisation energy, as is any that lies above that, and the others keep Hartree–Fock's energies, which are often too deep. The rates depend strongly on those levels, so they're rougher than the peak. It's the total over all the ions that a collision gives, but leaves out excitation followed by autoionisation. Orbitals of like energies are listed together. Atoms beyond Ne have that basis uncontracted, and SBKJC core potentials, after Huo and Kim (Chem. Phys. Lett. 319, 576). Ionisation from those cores is left out.", "on_G₀W₀'s_levels": "The same sum, on ωB97X-D3(BJ)'s orbitals in that basis, with their binding energies from PySCF's G₀W₀ (density-fitted, by analytic continuation), and with no level moved. Each estimates a band of the photoelectron spectrum, without spin–orbit coupling, though beyond about 20 eV a real band often breaks up into satellites. Levels that DFT puts deeper than 40 eV only keep DFT's energies, and are marked so. A level's make-up is Löwdin's, in the free atoms' orbitals. Each spin has levels of its own, which only roughly stand for the ion's multiplets.", "dipole_and_polarisability": "ωB97M-V without its VV10 term, in PySCF, with all electrons in x2c-TZVPPall and diffuse functions. The polarisability is the electronic part alone, from the dipole in small static fields."}, "checks_against_measurements": ["On 1 measured peak cross section of a transition metal's compound, BEB on Hartree–Fock's levels is off by 0.30 Å² (2.0%), but that is too few to judge. BEB on G₀W₀'s levels is off by 9.7%.", "The rates, and the cross sections away from the peak, aren't checked.", "On 23 measured first photoelectron bands of transition metals' compounds (mostly closed shells), G₀W₀ is off by a mean of 0.25 eV (2.6%) and at most 0.7 eV, which passes the limit of 5% that was set beforehand. Their deeper levels aren't checked.", "On 16 measured polarisabilities (of hydrides, halides, three metallocenes and OsO4), ωB97M-V is off by a mean of 0.31 Å³ (3.6%), which passes the limit of 6% that was set beforehand, as do its trends. It had no case like this one, so this counts as unchecked."], "doubts": ["Some of these results are doubtful; see the notes after them."], "vertical_ionisation_energy_eV": {"ωB97M-V": 10.11, "PBE0-D3(BJ)": 9.97, "r²SCAN-D4": 9.49, "B2GP-PLYP-D3(BJ)": 10.2, "CCSD(T)": 10.17}, "Hartree–Fock_orbitals_[binding_eV,kinetic_eV,electrons]": [[11.6, 42.9, 1], [12.0, 36.2, 1, "moved to the ionisation energy"], [12.3, 22.5, 5], [12.4, 24.5, 1], [12.7, 42.4, 1], [13.0, 27.5, 2], [14.0, 25.0, 1], [15.8, 127.8, 1], [16.1, 145.2, 1], [16.6, 131.9, 1], [17.3, 124.4, 1], [28.6, 15.6, 4], [55.9, 82.7, 1], [57.8, 82.5, 2], [67.3, 84.4, 2], [68.7, 84.0, 1], [93.1, 45.3, 1], [101.9, 45.8, 1]], "BEB_cross_section_Å²": {"12 eV": 0.131, "15 eV": 1.44, "20 eV": 3.84, "30 eV": 6.79, "50 eV": 9.11, "70 eV": 9.54, "100 eV": 9.26, "200 eV": 7.4, "500 eV": 4.41, "1000 eV": 2.69}, "its_peak": {"eV": 72, "Å²": 9.55}, "BEB_rate_coefficient_for_Maxwellian_electrons_m³_per_s": {"kT = 2 eV": {"value": 1.9e-16, "with_the_methods'_highest_and_lowest_ionisation_energies": [1.9e-16, 2.1e-16]}, "kT = 3 eV": {"value": 1.8e-15, "with_the_methods'_highest_and_lowest_ionisation_energies": [1.8e-15, 1.9e-15]}, "kT = 5 eV": {"value": 1.3e-14, "with_the_methods'_highest_and_lowest_ionisation_energies": [1.3e-14, 1.3e-14]}, "kT = 10 eV": {"value": 6.8e-14, "with_the_methods'_highest_and_lowest_ionisation_energies": [6.8e-14, 7e-14]}}, "on_G₀W₀'s_levels": {"G₀W₀_levels_[binding_eV,kinetic_eV,electrons,make-up]": [[10.2, 87.2, 1, "64% Cl 3p, 34% Cr 3d"], [10.4, 87.0, 1, "46% Cr 3d, 33% Cl 3p"], [11.4, 73.9, 2, "60% Cl 3p, 37% Cr 3d"], [11.9, 23.7, 5, "95% Cl 3p"], [12.2, 94.5, 2, "60% Cr 3d, 36% Cl 3p"], [12.5, 29.9, 1, "91% Cl 3p"], [12.6, 35.9, 1, "84% Cl 3p"], [12.9, 85.8, 1, "63% Cr 3d, 36% Cl 3p"], [13.3, 27.6, 1, "85% Cl 3p"], [14.0, 67.0, 1, "53% Cl 3p, 40% Cr 3d"], [24.4, 15.8, 4, "92% Cl 3s"], [50.9, 82.5, 1, "100% Cr 3p", "DFT's"], [52.3, 82.4, 2, "100% Cr 3p", "DFT's"], [56.7, 83.8, 3, "100% Cr 3p", "DFT's"], [82.1, 45.1, 1, "99% Cr 3s", "DFT's"], [86.6, 45.7, 1, "99% Cr 3s", "DFT's"]], "BEB_cross_section_Å²": {"12 eV": 0.164, "15 eV": 1.71, "20 eV": 4.17, "30 eV": 7.29, "50 eV": 9.79, "70 eV": 10.3, "100 eV": 10.1, "200 eV": 8.21, "500 eV": 4.93, "1000 eV": 3.02}, "its_peak": {"eV": 76, "Å²": 10.4}, "BEB_rate_coefficient_for_Maxwellian_electrons_m³_per_s": {"kT = 2 eV": 2.2e-16, "kT = 3 eV": 2.1e-15, "kT = 5 eV": 1.4e-14, "kT = 10 eV": 7.4e-14}, "agreement": "Its first level, at 10.18 eV, is 1% above ωB97M-V's vertical ionisation energy. Its peak is 9% above that on Hartree–Fock's levels, and its rate at kT = 3 eV is 14% above theirs."}, "in_ωB97M-V": {"dipole_moment_D": 2.62, "mean_polarisability_Å³": 8.85}, "atoms_in_ωB97X-D3(BJ)_Å": "Cr 0.000 0.000 0.000; Cl -2.049 -0.137 0.723; Cl 1.407 -0.816 -1.447", "notes_on_the_results": {"doubts": ["In the reference determinant of CCSD(T), CrCl2⁺ at the neutral's structure is a mixture of spins (⟨S²⟩ is 4.07, against 3.75 for a pure quartet), which makes CCSD(T) and B2GP-PLYP-D3(BJ) less sure.", "In r²SCAN-D4, CrCl2⁺ at the neutral's structure slid away from the electronic state that it started in."]}, "run_times": ["ωB97X-D3(BJ) relaxations of a neutral species, with its vibrations, and its single points in four functionals and with spin–orbit coupling, and its ions at that structure, its Hartree–Fock orbitals and its dipole in small fields, in PySCF (3 atoms): 329 s on 4 vCPUs (AMD EPYC).", "ωB97X-D3(BJ) single points of a neutral and its cation, with the neutral's Hartree–Fock orbitals and G0W0 levels, in PySCF (3 atoms): 69 s on 4 vCPUs (AMD EPYC)."]}